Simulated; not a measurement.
{"step": "Ni(CH2CHCH2)2* + H* → Ni(CH2CHCH2)* + CH3CHCH2*", "face": "NiAl(100)", "about": "Part of a network of reactions for the thermal atomic layer deposition of NiAl on itself. The slab was cut from the crystal at rev-vdW-DF2's lattice (a = 2.881 Å), and is 8.6 Å thick, with its lowest 57% of atoms held and Al outermost. In rev-vdW-DF2 its surface energy is 26% above that of the lowest face that was tried, (110), at chemical potentials midway between those of the film's equilibria with its two neighbouring solids. In rev-vdW-DF2's tests of this slab with Cl, CO and an adatom, a finer k-mesh than the energies' moved an energy of adsorption by up to 0.02 eV (1.4%), a wider cell (where the site was the same) by 0.007 eV (0.4%), and more held layers by 0.03 eV (1.9%), where the percentages are of those energies' mean size.", "method": "Plane-wave PAW DFT in our DFT code. rev-vdW-DF2 made the structures and vibrations, from starts that learned potentials proposed, and r²SCAN+rVV10, optB88-vdW and RPBE are single points on those structures. optB88-vdW is close kin to rev-vdW-DF2, so their agreement shows little, and RPBE has no dispersion, so it binds large fragments too weakly. A star marks what is adsorbed. Each fragment is alone in its cell on a clean face, where a film that grows is crowded and rough. Energies are electronic, with no zero-point energy unless they say so. The slab is Al48Ni36, with its lowest 48 atoms held, in a cell of 1.00 nm² by 25 Å, with a dipole correction. Its k-mesh is 2×2 shifted for structures and 3×3 shifted for energies, which are extrapolated from a Gaussian smearing of 0.2 eV. Each energy had a search for lower electronic states. rev-vdW-DF2's also tested for a magnet, and the other methods have spin only where it found one. Wavenumbers are with the slab held still, so by the reduced mass the stretch of a bond to one of its atoms is too low, by up to about half where that atom is much the lighter. Reactants and products are each at their lowest found, and apart, from runs that aren't among those timed here. For a metal complex that any cycle doses, a whole silane, H2, O2, O3 and N2O, that is only among the forms in which it lands from the gas. Atoms count as bonded within 1.22 times the sum of their covalent radii plus 0.1 Å, and hollows of different stacking aren't told apart.", "search": "The learned potential PET-MAD began 64 scans, and refined the lowest, which it also tried at 24 other places. Another learned potential climbed from 32 copies of the lowest tops. DFT tried 1 of the lowest paths, and a lower one may exist. Moves between sites and conformers are taken to be faster than the step. One calculator jumped between all these structures, which is the likely cause of any warning on its trajectory's energy.", "known_errors": ["Against 15 barriers of small molecules on Ru, Rh, Ir and NiAl, derived from measurements (three are those of functionals that match molecular beams, one of them RPBE), the mean absolute error was 0.41 eV (46% of the mean size) in rev-vdW-DF2, 0.50 (55%) in r²SCAN+rVV10, 0.35 (39%) in optB88-vdW and 0.16 (18%) in RPBE. On average rev-vdW-DF2 put the 7 from the gas 0.56 eV (77%) too low, the 5 splittings on the surface 0.29 eV (31%) too low and the 3 recombinations 0.28 eV (22%) too high. In rev-vdW-DF2, 29 differences between them of over 0.2 eV (0.87 on average) were 58% off, and 86% had the right sign. So rev-vdW-DF2 missed our pass mark (0.2 eV and 25%, with differences under 50% off and 85% right in sign). RPBE met it. Trends between faces are barely tested. No measured case had a halogen, a precursor or a large ligand, or was on Mo or a silicide.", "In all 26 whole reactions that were checked against tabulated enthalpies (of metal halides, carbonyls and RuO₄), all four methods put the way from the gaseous precursor to the film too far uphill, by a mean 1.6 to 1.9 eV a molecule (47% to 57% of the mean size). Their spread doesn't show this error, and how it's shared among the steps is unknown.", "A random 162 steps were searched again on PET-MAD alone, about three times as hard and from another seed. In rev-vdW-DF2 its top was over 0.1 eV lower (about 14% of a typical barrier) in 24, and that much higher in 11. Only 10 of the lower ones were converged saddles that lead to the products, and those were at most 0.5 eV lower.", "As a test of the program alone, VASP made r²SCAN+rVV10 single points on the same structures for 1099 steps of smaller fragments without spin. Its barriers differed from our DFT code's by a mean 0.004 eV (0.6% of their mean size), and by at most 0.03."], "outcome": "On the lowest proposed path DFT couldn't converge this step's saddle, so the barrier is only an estimate, which may be too high or too low. The top is no stationary point: DFT relaxed it with its reacting coordinates held where PET-MAD's path was highest, and with springs on any other bond within the adsorbate that was about to part. Its distances from the slab were held too, as a first relaxation slid away from that point or was otherwise unsound. ", "reaction_energy_eV": {"rev-vdW-DF2": -0.81, "r²SCAN+rVV10": -0.76, "optB88-vdW": -0.8, "RPBE": -1.13, "range": "0.37 eV, 42% of their mean size (0.05 eV without RPBE)", "signs": "agree"}, "in_rev-vdW-DF2": {"apart": {"Ni(CH2CHCH2)2*": "Ni to 4 Al and 1 Ni; C to 1 Al (×5)", "H*": "H to 1 Al", "Ni(CH2CHCH2)*": "Ni to 4 Al and 1 Ni; C to 1 Al (×2)", "CH3CHCH2*": "C to 1 Al (×2)"}, "at_the_top": {"bonds_to_the_slab_Å": {"Ni1–Al(s)": [2.31, 2.33, 2.37, 2.41], "Ni1–Ni(s)": [2.58], "C7–Al(s)": [2.26, 2.33], "C10–Al(s)": [2.29], "C15–Al(s)": [2.27], "H18–Al(s)": [1.6]}, "own_bonds_Å": {"C2–C5": 1.34, "C5–C7": 1.49, "Ni1–C10": 2.15, "Ni1–C13": 1.92, "C10–C13": 1.45, "Ni1–C15": 2.16, "C13–C15": 1.46}, "bader_charge_e": -3.65, "bader_charges_e": {"Ni1": -1.27, "C2": -0.05, "C5": -0.04, "C7": -0.7, "C10": -0.43, "C13": -0.1, "C15": -0.45}, "work_function_eV": {"clean": 4.22, "with_it": 4.03}, "d_band_centre_of_the_bonded_atoms_when_clean_eV": -1.98, "largest_move_of_a_slab_atom_Å": 0.33}}, "run_times": ["a search for a fragment's poses with the learned potential PET-MAD (101 atoms): 1,590 s on 16 vCPUs (AMD EPYC).", "a search for a step's saddles with the learned potential PET-MAD (102 atoms): 4,070 s on 16 vCPUs (Intel Xeon).", "rev-vdW-DF2 search for a saddle and its ends in our DFT code, with the learned potential PET-MAD choosing the steps, 2 runs (102 atoms): 375 to 4,283 s each on 16 vCPUs (AMD EPYC).", "rev-vdW-DF2 relaxation of a slab in our DFT code (84 atoms): 53 s on 16 vCPUs (Intel Xeon).", "rev-vdW-DF2 single point on a slab in our DFT code, with a search for lower electronic states, 3 runs (84 to 102 atoms): 25 to 516 s each on 16 vCPUs (AMD EPYC, Intel Xeon).", "r²SCAN+rVV10 single point on a slab in our DFT code, with a search for lower electronic states, 2 runs (84 to 102 atoms): 125 to 214 s each on 16 vCPUs (AMD EPYC, Intel Xeon).", "optB88-vdW single point on a slab in our DFT code, with a search for lower electronic states, 2 runs (84 to 102 atoms): 37 to 125 s each on 16 vCPUs (AMD EPYC, Intel Xeon).", "RPBE single point on a slab in our DFT code, with a search for lower electronic states, 2 runs (84 to 102 atoms): 47 to 58 s each on 16 vCPUs (AMD EPYC, Intel Xeon).", "searches for saddles and their ends with a learned potential, and not DFT (102 atoms): 24 s on one shared H100.", "rev-vdW-DF2 relaxation of a held top in our DFT code, with the learned potential PET-MAD choosing the steps (102 atoms): 75 s on 16 vCPUs (AMD EPYC).", "rev-vdW-DF2 force constants of an adsorbate by finite differences in our DFT code, 3 runs (102 atoms): 475 to 732 s each on 16 vCPUs (AMD EPYC, Intel Xeon)."]}